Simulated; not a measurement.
{"film": "amorphous In–Ga–Sn oxide (In:Ga:Sn = 1:1:1)", "defect": "one added H", "series": "Added H atoms in amorphous In–Ga–Sn oxide (In:Ga:Sn = 1:1:1), from site to site", "method": "Plane-wave PAW DFT in our DFT code, at the one k-point (¼, ¼, ¼) and at the film's own fixed lattice. r²SCAN found the structures, with the middle of a smooth cutoff at 330 eV in the searches and then at 540 eV. HSE06, DD-PBE0 and HISS are single points at those structures, at 510 eV. DD-PBE0 has 1/ε∞ = 0.269 of exact exchange, by the film's calculated ε∞, and HISS is a double range-separated hybrid. An even number of electrons was relaxed without spin, and then tested for a lower magnetic state in r²SCAN, but in the hybrids only at saddles with a narrow gap. \"HSE06, relaxed\" is no single point, but has each structure converged again in HSE06. At each charge DFT relaxed starting structures about the site, and for a full shell that stayed there a learned potential proposed more. The lowest form at the site was taken, which needn't be the lowest in the cell. Where hops were searched, it then settled, step by step, into any lower minimum that it reaches with its electrons kept, either over less than 0.2 eV or, if that minimum is no hop away, by a way no higher than its lowest hop. Values are for the settled form unless they say otherwise. H was searched throughout one sphere, of radius 3.5 Å about an O, so its forms lie at different places. At +1 it's a hydroxyl. At −1 it was searched as H⁻ on metal, and separately as a hydroxyl beside two electrons that metals trap within 4.2 Å of the H, and a level takes the lower of those in each method unless it says otherwise. That second search mostly began by drawing two metals together as the O between them made way, or by making room for a lone pair on any Sn, Sb or Ge. It had no learned potential, hops or settling, so how fast its form arises is unknown, and charge 0 wasn't started from it. A formation energy has the Fermi level at the conduction edge, counts O from ½O₂ and H from ½H₂ at rest, and has Kumagai and Oba's correction for a charge's images. A level (q/q′) is the Fermi level at which those charges tie. Levels are counted from the same method's conduction edge in the perfect cell, with its atoms at rest, so a negative one is in the gap and a positive one in the band. That edge is at Γ, from a 2×2×2 mesh. Electrons that spread over more than a quarter of the atoms are the band's, and give no value. Atoms' shares and charges, lengths and harmonic wavenumbers are r²SCAN's. A free energy adds the ideal gas and three modes for each atom that comes or goes, and no other change in the film's vibrations or edges. To see whether the glass itself had relaxed, each full shell's form was undone, with any missing O put back in the best of up to 25 holes. A form one hop away wasn't, and may include such a gain. It's the end of one of the lowest few hops, and others may end lower. A metal counts as bonded to O and to H within 2.65 and 2.45 Å for In, 2.35 and 2.2 Å for Ga and 2.6 and 2.35 Å for Sn. A bond to O is broken or made if it passes that by 0.15 Å on both sides. Coordinates are in Å from the O, the vacant site, the H or the middle of two H.", "film's_making": "The film is modelled by 6 cubic and periodic cells of 152 atoms, with no surface and no hydrogen of their own. They're fully oxidised (In at +3, Ga at +3, Sn at +4), so no cation dopes them, and they have no carriers. A learned potential cooled each from a melt, at 30 K/ps from 1,900 to 700 K, at no pressure. Its cations began mixed at random, and cells so small can't show whether they would separate. r²SCAN relaxed the cells to zero pressure, though a cube keeps a shear stress, mostly of 1 to 2 GPa, and aged them: it put a vacancy (neutral, and +2) or a proton at each O, or a hydride beside each metal atom, relaxed, undid that and relaxed again, and kept forms that were over 0.04 eV lower with no O–O or metal–metal bond. A wider search can still find lower ones. A sputtered or ALD film isn't made so, and its structure may differ.", "known_errors": "A random sample of defects was repeated, across some tens of amorphous oxides of In or Sn with various other cations. At the same structures, 34 r²SCAN levels differed in VASP by 0.03 eV, and 70 formation energies by 0.05 (root mean squares; 2 and 4% of the gap). From each method's conduction edge, 136 levels lay on average 0.53 eV higher in r²SCAN than in the RPA with G₀W₀'s edge, and 0.38 higher in HSE06 (20 and 14% of G₀W₀'s gap). DD-PBE0's and HISS's differed from the RPA's by 2 and 4% of it (root mean squares), though their gaps are 19 and 23% wider. None of those was a one-electron level, or that of a hydroxyl's own search. At 16 sites in ten oxides with other cations than In, Ga and Zn, about 50% more starts were added to r²SCAN's search for a hydroxyl at −1. Fourteen kept their energy within 0.05 eV. One came out 0.09 eV higher, and one 0.74 lower, which lowers its level by about a third of r²SCAN's gap. The following tests are of the same methods in amorphous In–Ga–Zn oxides. At 34 sites r²SCAN's search was repeated with twice the effort and another seed. Of their 60 forms, 49 kept their energy within 0.05 eV. Seven came out lower, by up to 0.4 eV (about 30% of r²SCAN's gap), and four higher, by up to 0.75. Forms in five compositions were relaxed again in cells eight times as large, in r²SCAN at the lower cutoff and with no new search. Some bare vacancies then gave their electrons to the band, and fell by 0.4 to 1.5 eV (30% of r²SCAN's gap or more), so the small cell can hold forms that a film wouldn't. They were all three neutral ones whose filled level lay within 0.3 eV of the conduction edge, three of 13 from there to 0.7, and seven of nine at +1 within 0.6, but none of 13 deeper forms. With electrons kept at the defect, 39 levels moved by 0.05 eV (root mean square; 4% of that gap), and 81 formation energies by 0.06, but 20 others, in which more than five atoms move over 0.5 Å, by 0.18 (15%). Those tests were made before the hydroxyl was searched at −1. With about twice the starts its energy stayed within 0.05 eV at 17 of 24 sites, fell at six, by up to 0.3 eV (about 25% of r²SCAN's gap), and rose at one, by 0.4. A site then also starts from the whole cell's other minima, which lowered about one in eight, by a median of 0.3 eV and up to 1.2. Others may be missed by as much. In cells eight times as large, 20 forms with two electrons trapped beside one H were relaxed again too. Five of the nine whose filled level lay over r²SCAN's conduction edge or within 0.3 eV of it gave them to the band, but none of 11 deeper ones. With their electrons kept, their levels moved by 0.05 eV (root mean square; 3% of r²SCAN's gap). With the hydroxyl, 13 r²SCAN levels differed in VASP by 0.02 eV (2% of the gap), and 11 lay on average 0.57 eV over the RPA's, HSE06's 0.36 over, DD-PBE0's 0.04 under and HISS's 0.06 over (19, 12, 1 and 2% of G₀W₀'s gap). The correction for images puts its whole charge at the H, which by a model of two point charges lowers its level by about 0.02 eV.", "lab_check": "Nothing that this method gives for defects in this film has been checked against measurements. Against six measured amorphous oxides with Sn or Mg, HSE06's gaps were on average 31% too narrow, and HISS's and DD-PBE0's 12 and 15% off (root mean squares). What follows is of the same method in oxides of In, Ga and Zn alone. We found no measured thermodynamic level or formation energy of this defect in an amorphous film, so those and their trends with composition are unchecked. r²SCAN and HSE06 make H a shallow donor in crystalline ZnO, In₂O₃ and β-Ga₂O₃, as H or muonium is observed to be, while DD-PBE0 and HISS put its (+1/−1) level 0.3 eV under β-Ga₂O₃'s conduction edge. In dense amorphous InGaZnO₄ each method makes the lowest H⁺ stabler than the lowest H⁻ up to the conduction edge, in all eight cells, and in HSE06 no neutral atom was stable at any of 58 sites, as measured carriers and muons imply. A hydroxyl beside two trapped electrons, which was searched after that check, is stabler than the cell's lowest H⁺ at the edge in one of them in DD-PBE0 and HISS, and in none in r²SCAN or HSE06. With no bar set, H⁻'s filled level there (at the 50 or so sites where it stood out from the valence band) was on average 27% shallower in HSE06 than a measured state that grows with H but may be OH's, and 3 to 6% deeper in HISS and DD-PBE0. Five of hydrogen's harmonic wavenumbers in crystalline ZnO and In₂O₃ were 5.3% from measured ones in r²SCAN (root mean square, with the stretches' anharmonicity taken out), which just misses our bar of 5%. HSE06's gap of amorphous InGaZnO₄ is 21% under measured ones, and DD-PBE0's and HISS's are 8 to 9% over.", "cell": {"atoms": "In19 Ga19 Sn19 O95", "side_Å": 12.55, "film's_density_g/cm³": 6.24}, "site": "cell 2, site 86, an O that was chosen at random, apart from its cell's others", "cell's_gap_eV": {"r²SCAN": 1.44, "HSE06": 2.44, "DD-PBE0": 3.32, "HISS": 3.37, "HSE06, relaxed": 2.49}, "calculated_static_permittivity_in_the_correction": 13.7, "charges": [{"charge": "+1", "starting_structures": "52, of which 8 went to another place or bonding", "hydrogen_is": "a hydroxyl", "hydrogen": [{"nearest_O_Å": 0.97, "next_O_Å": 2.13, "between_those_O_Å": 2.88, "nearest_O's_metals": "Sn at 1.99 Å (6 O), In at 2.47 Å (6 O)", "Bader_charge_e": 0.61}], "from_the_chosen_site_Å": 4.18, "film's_change": {"furthest_move": "O by 0.24 Å"}, "atoms_within_3.5_Å_xyz": "H 0.00 0.00 0.00; O -0.54 0.78 -0.19; O -0.48 -1.99 0.57; O 1.96 -1.10 -0.86; Sn 0.13 2.14 -1.48; O 1.94 -0.42 1.74; O -0.64 0.42 2.67; Ga 1.15 -2.55 0.08; O 2.33 1.87 -0.22; In -1.21 2.36 1.59; Ga 1.13 0.87 2.75; In -2.31 -1.98 -0.57; O -2.75 -0.98 1.24; Sn -1.28 -1.50 2.54; O 1.34 1.04 -2.75; Sn 3.23 0.11 0.21; Ga 1.82 -0.70 -2.64; O 0.87 2.52 2.02; O -1.17 -0.61 -3.17; O -1.47 3.14 -0.39", "H's_wavenumbers_cm⁻¹": [3667, 867, 589], "formation_energy_eV": {"r²SCAN": -1.45, "HSE06": -1.34, "DD-PBE0": -0.99, "HISS": -1.13, "HSE06, relaxed": -1.29}, "of_which_the_images'_correction_in_r²SCAN_eV": 0.11, "to_add_for_a_free_energy_eV": {"for its H, against 0.05 bar of H₂": {"100 °C": 0.43, "250 °C": 0.55}}}, {"charge": "0", "searched_without": "any start from the hydroxyl beside trapped electrons, which with one electron may be a form too, and the lowest", "starting_structures": "2, of which 1 trapped their charge elsewhere in the film and 1 gave electrons to the conduction band", "no_form": "r²SCAN found none here, and the hybrids weren't tried."}, {"charge": "−1", "searched_as": "H⁻ on metal", "starting_structures": "45, of which 2 went to another place or bonding and 10 gave electrons to the conduction band", "hydrogen_is": "H on metal", "hydrogen": [{"nearest_O_Å": 2.415, "its_metals": "Ga at 1.58 Å (3 O), In at 1.94 Å (5 O)", "Bader_charge_e": -0.44}], "from_the_chosen_site_Å": 3.3, "film's_change": {"furthest_move": "Ga by 1.07 Å", "move_over_0.5_Å": "1 Ga, 1 O and 1 In", "bonds_broken": "1 In–O and 1 Ga–O", "bonds_made": "1 In–O, 1 Ga–O and 1 Sn–O"}, "atoms_within_3.5_Å_xyz": "H 0.00 0.00 0.00; Ga 0.94 1.25 -0.25; In -0.43 -1.80 0.55; O -0.04 -1.81 -1.60; O -0.20 2.65 -0.08; O 0.09 -0.97 2.50; O -2.46 -1.13 0.46; O 2.10 0.70 -1.63; O 2.29 1.13 1.06; O -1.44 1.30 2.10; O 2.00 -2.37 0.04; O -1.30 1.33 -2.66; In -1.15 -0.81 -3.06; In 3.19 -0.80 0.79", "H's_wavenumbers_cm⁻¹": [2015, 684, 622], "formation_energy_eV": {"r²SCAN": 1.16, "HSE06": 1.17, "DD-PBE0": 0.8, "HISS": 0.93, "HSE06, relaxed": 1.12}, "of_which_the_images'_correction_in_r²SCAN_eV": 0.06, "to_add_for_a_free_energy_eV": {"for its H, against 0.05 bar of H₂": {"100 °C": 0.32}}}, {"charge": "−1", "searched_as": "a hydroxyl beside two trapped electrons", "starting_structures": "118, of which 23 went to another place or bonding, 45 gave electrons to the conduction band and 8 trapped their charge elsewhere in the film", "hydrogen_is": "a hydroxyl", "hydrogen": [{"nearest_O_Å": 1.005, "next_O_Å": 1.47, "between_those_O_Å": 2.46, "nearest_O's_metals": "Sn at 2.06 Å (6 O), In at 2.26 Å (6 O)", "Bader_charge_e": 0.63}], "trapped_electrons": {"of_the_highest_filled_level": "Sn with 4 O has 15% (and gains 0.67 e), In with 4 O has 15% (and gains 0.39 e)", "closest_of_those_metals": "Sn–In at 2.75 Å, against 3.37 in the perfect film"}, "from_the_chosen_site_Å": 3.35, "film's_change": {"furthest_move": "O by 2.95 Å", "move_over_0.5_Å": "5 O, 1 In and 1 Sn", "bonds_broken": "1 In–O and 1 Sn–O", "bonds_made": "1 In–O, 1 Ga–O and 1 Sn–O"}, "atoms_within_3.5_Å_xyz": "H 0.00 0.00 0.00; O 0.06 0.21 0.98; O -0.13 -0.53 -1.36; In -0.96 -1.68 1.68; Sn 1.37 1.78 1.30; O 2.33 1.06 -0.47; Sn -0.01 1.13 -2.45; Sn 0.22 -2.48 -1.58; O -2.77 -1.12 0.56; Ga 2.98 -0.64 -0.36; O 2.14 -2.22 -0.83; O -2.19 1.14 -2.03; O -0.36 -3.23 0.22; In -2.92 -0.66 -1.43", "H's_wavenumbers_cm⁻¹": [2874, 1342, 905], "trapped_electrons'_Kohn–Sham_level_eV": {"r²SCAN": -0.84, "HSE06": -1.54, "DD-PBE0": -2.36, "HISS": -2.2, "HSE06, relaxed": -1.69}, "formation_energy_eV": {"r²SCAN": 0.21, "HSE06": -0.03, "DD-PBE0": -0.42, "HISS": -0.43, "HSE06, relaxed": -0.08}, "of_which_the_images'_correction_in_r²SCAN_eV": 0.11, "relaxed_at_+1,_in_r²SCAN_at_the_lower_cutoff": {"over_the_form_given_at_+1_eV": 3.25, "film's_furthest_atom_from_its_first_place_Å": 2.91}}], "level_(+1/−1)_from_the_conduction_edge_eV": {"r²SCAN": 0.83, "HSE06": 0.66, "DD-PBE0": 0.29, "HISS": 0.35, "HSE06, relaxed": 0.6}, "that_level_with_each_form_at_−1_eV": {"searched as H⁻ on metal": {"r²SCAN": 1.31, "HSE06": 1.25, "DD-PBE0": 0.89, "HISS": 1.03, "HSE06, relaxed": 1.21}, "searched as a hydroxyl beside two trapped electrons": {"r²SCAN": 0.83, "HSE06": 0.66, "DD-PBE0": 0.29, "HISS": 0.35, "HSE06, relaxed": 0.6}}, "stable_charge_at_the_conduction_edge,_before_any_hop": {"r²SCAN": "+1", "HSE06": "+1", "DD-PBE0": "+1", "HISS": "+1", "HSE06, relaxed": "+1"}, "those_methods_agree_on_it": true, "notes": ["At charge +1, it settled outside the places or the bonding that were searched, and the values are for where it went.", "In the second form at −1, the film doesn't go back once the defect is undone, but in r²SCAN stays 2.73 eV over where it began."], "note_on_the_runs": "A run of rough relaxations has up to four, with the time of all and the steps of the longest.", "run_times": ["rough r²SCAN relaxations of a search, in our DFT code, 64 runs (152 to 153 atoms): 53 to 1,963 s each on 4 vCPUs (AMD EPYC, AMD EPYC 9755, Intel Xeon).", "relaxations with a learned potential, and not DFT, 2 runs (153 atoms): 6 to 7 s each on one shared H100.", "r²SCAN relaxation and single point, in our DFT code, 5 runs (152 to 153 atoms): 165 to 579 s each on 8 vCPUs (AMD EPYC, Intel Xeon).", "single points in HSE06, DD-PBE0, HISS, with the search for lower states, in our DFT code, 3 runs (152 to 153 atoms): 37 to 41 s each on one H100.", "HSE06 relaxation and single point, in our DFT code, 3 runs (152 to 153 atoms): 24 to 28 s each on one H100.", "r²SCAN force constants by finite differences, in our DFT code, 3 runs (153 atoms): 222 to 1,246 s each on 8 vCPUs (AMD EPYC, Intel Xeon).", "the molecule H₂ in each method, in our DFT code (2 atoms): 237 s on 8 vCPUs (Intel Xeon).", "single points in HSE06, DD-PBE0, HISS, with the search for lower states, in our DFT code (153 atoms): 1,387 s on 16 vCPUs (Intel Xeon Platinum 8488C).", "HSE06 relaxation and single point, in our DFT code (153 atoms): 474 s on 16 vCPUs (AMD EPYC).", "single points in r²SCAN, HSE06, DD-PBE0, HISS, with the search for lower states, in our DFT code (152 atoms): 104 s on one H100.", "single points in HSE06, with the search for lower states, in our DFT code (152 atoms): 43 s on one H100."]}